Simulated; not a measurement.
{"formula": "Ti2Ni9Ru", "space_group": "P4/mmm", "property": "magnetocrystalline anisotropy and orbital moments", "method": {"name": "r²SCAN with spin–orbit coupling, in the projected form, by second variation, summed by tetrahedra", "program": "dft", "known_error": "On 20 ferromagnetic metals in our tests, given their measured structures and orders, it had the measured easy direction for 16 and the anisotropy constant within a factor of two for 10, but another order can reverse its sign. r²SCAN has no unique form for spins that can tilt. On 60 random magnets with small cells, in the DFT code but with smearing, older PAW data and coarser k-meshes, the spin–orbit part in its multicollinear form, which we trust less, differed from the projected form's by a median of 21%, and had the other sign for 6. In the projected form, second variation came within 10% of self-consistent runs for 56 of the 58 of those that had both."}, "notes": ["These values belong to the calculated collinear order, which may well not be the real one, and another order would have others.", "The anisotropy is for 0 K, and includes the dipolar energy. We haven't tested the orbital moments against measurements.", "The remaining notes are on the crystal's structure and ground state.", "r²SCAN can give a metal moments that are too large, or that the real one lacks, and can choose the wrong order."], "caution": "The crystal's structure or ground state is in some doubt; see the notes after the results.", "values": {"anisotropy_constant_MJ_per_m3": 1.0, "anisotropy_energy_meV_per_magnetic_atom": 0.43, "easy_axis": "c", "direction_is_clear_of_the_k_point_error": true, "orbital_moments_μB": {"spins along c": {"Ti": -0.003, "Ni1": 0.049, "Ni3": 0.001, "Ni4": 0.032, "Ru": 0.079}, "spins along a": {"Ti": -0.002, "Ni1": 0.048, "Ni3": 0.002, "Ni4": 0.027, "Ru": 0.072}}}, "structure": {"cell": {"a": 3.577, "c": 10.762}, "sites": [["Ti", "2g", 0, 0, 0.3334], ["Ni", "1c", 0.5, 0.5, 0], ["Ni", "2e", 0, 0.5, 0.5], ["Ni", "2h", 0.5, 0.5, 0.3349], ["Ni", "4i", 0, 0.5, 0.1681], ["Ru", "1a", 0, 0, 0]], "relaxed_in": "r²SCAN", "starting_structure": "a calculated one from the Alexandria database"}, "ground_state": {"method": "r²SCAN", "program": "dft", "energy_above_hull_meV_per_atom": 75, "magnetic_order": "antiferromagnetic", "kind_of_order_is_decided_in_this_method": false}, "notes_on_the_results": {"notes": ["In the calculated order, spins are parallel out to 10.73 Å, and opposed in all of the Ni1–Ni1 pairs at 10.76 Å and in all of the Ru–Ru pairs at 10.76 Å. That leaves out the Ni atoms with smaller moments. An element's sites are numbered as they come in the structure. The real crystal's pattern can be another.", "Spin–orbit coupling is added to the collinear state by second variation. In r²SCAN the spin moments within atomic spheres are Ti ±0.04, Ni1 ±0.65, Ni3 ±0.04, Ni4 ±0.49, Ru ±1.78 μB. The magnetic atoms are taken to be those of Ni1 and Ru.", "The easy axis is c. Spins at right angles to it, along a, cost 0.43 meV per magnetic atom more, so K = 1.00 MJ/m³, to within about 0.07 from the k-points and how they are summed.", "In meV per magnetic atom, the energy along a less that along c is made of +0.48 from spin–orbit coupling in second variation with smearing, +0.00 from removing the smearing and −0.05 from the dipolar fields between the atoms (without a sample's shape). Half the change in each element's spin–orbit energy is Ti −0.01, Ni −0.16, Ru +0.64. That splits what two elements cause together equally between them, and would add up to the first part if second order were exact.", "Orbital moments are means over a site's atoms, projected on orthogonalised (Löwdin) atomic orbitals, in second variation, and positive where parallel to the atom's spin.", "The dipolar part is summed over the spin density of the run without spin–orbit coupling. It leaves out each atom's field on itself, taking an atom to be all the points that lie nearest to it.", "In its projected form, r²SCAN sees the spin density only along the direction that is being tested, so a tilt of the spins away from that direction has no exchange field.", "The finest k-mesh has 1,296 points. The directions' energies are summed on it by tetrahedra, which have no smearing but converge more slowly with the k-mesh. The density, the spin and orbital moments and the elements' shares have a Gaussian smearing of 0.1 eV. The PAW data and the cutoff, of 528 eV, are the defaults of the DFT code.", "The remaining notes are on the crystal's structure and ground state.", "The magnetic order is undecided, since the lowest states are too close to rank with confidence.", "The ground state leaves out spin–orbit coupling, which is strong on Ru, and can change or remove the moments, and with them the order and any gap."]}, "run_times": {"this_property": ["r²SCAN single point (24 atoms, 162 k-points, spin-polarised): 41 s on 8 vCPUs (Intel Xeon).", "NumPy and SciPy, dipolar sum over the spin density: 10 s on 8 vCPUs (Intel Xeon).", "r²SCAN single point with force-theorem magnetic anisotropy, continued from the converged state, 2 runs (24 atoms, 162 k-points, spin-polarised): 1.9 min and 6.4 min (1,296-point k-mesh for the non-self-consistent bands) on 8 vCPUs (Intel Xeon).", "Together these used 73 vCPU-minutes."]}}